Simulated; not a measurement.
{"formula": "TlPbGaF6", "space_group": "P312", "property": "refractive index and optical absorption", "method": {"name": "r²SCAN by independent particles, moved to HSE06's gap, without excitons, local fields, phonons or spin–orbit coupling", "program": "dft", "known_error": "In our tests on 54 crystals with direct gaps over 1.2 eV, it missed the refractive index measured below the gap by 3% on average, while Abbe numbers were about a quarter too high, and absorption near the edge was often only half the measured."}, "notes": ["If p, d or f levels of Tl and Pb form a band edge, spin–orbit coupling mixes them, which can brighten a weak or forbidden transition, though not one that parity forbids.", "The onsets share the error of HSE06's gap. In our tests on ten halides of Tl or Pb, HSE06 without spin–orbit coupling missed the measured gap by 0.3 eV on average, either way.", "In our tests on five halides of Tl or Pb, HSE06's gap with the coupling was 0.4 to 1.0 eV narrower than the measured one.", "Coordinates of k are in the reciprocal axes of the conventional cell.", "The remaining notes are on the crystal's structure and ground state.", "Without spin–orbit coupling, the gap in r²SCAN of a halide of Tl or Pb is typically about 10% too narrow.", "With spin–orbit coupling a gap in r²SCAN is usually too narrow, so it needn't be nearer the real one than the gap without."], "caution": "Some of these results are doubtful; see the notes after them.", "structure": {"cell": {"a": 5.987, "c": 5.46}, "sites": [["Tl", "1a", 0, 0, 0], ["Pb", "1d", "1/3", "2/3", 0.5], ["Ga", "1f", "2/3", "1/3", 0.5], ["F", "6l", 0.409, 0.0663, 0.6973]], "relaxed_in": "r²SCAN", "starting_structure": "a calculated one from the Alexandria database"}, "values": {"refractive_index_at_long_wavelengths": 1.62, "electronic_permittivity": 2.63, "refractive_index_at_589_nm": 1.65, "refractive_index_at_589_nm_by_polarisation": {"across c": 1.66, "along c": 1.63}, "birefringence_at_long_wavelengths": 0.03, "birefringence_at_589_nm": 0.03, "abbe_number": 36, "onset_of_direct_absorption_at_1_per_μm_eV": 5.9, "onset_above_band_gap_eV": 0.44, "onset_of_direct_absorption_at_10_per_μm_eV": 5.92, "direct_absorption_at_589_nm_per_μm": 0, "efficiency_of_an_ideal_solar_cell_0.5_μm_thick_by_direct_absorption_percent": 0.0}, "ground_state": {"method": "r²SCAN", "program": "dft", "energy_above_hull_meV_per_atom": 65, "magnetic_order": "none"}, "notes_on_the_results": {"notes": ["Every transition is moved up by 0.93 eV, which makes the least direct gap 5.90 eV, as in HSE06. The band gap in HSE06 is 5.46 eV, and without phonons nothing is absorbed between the two.", "The transition across r²SCAN's least direct gap, at a point near k = (0.33, 0.31, 0.44), is weak: its Kane energy 2|p|²/m is 0.75 eV, as a mean over polarisations (0.00 across c and 2.2 along c). The first transition at that point whose mean Kane energy is 1 eV or more lies 1.49 eV higher. But absorption is strong just above that gap, so the transition across the least direct gap doesn't describe the edge.", "The polarisations' onsets lie close together: their spread, from where one reaches 1 per μm to where all do, is 0.07 eV.", "Up to 13 eV, the mean ε₂, smoothed by 0.1 eV, has 5 peaks, of which the lowest in energy and the most prominent are 2.3 at 6.2 eV, 3.3 at 7.0 eV, 3.1 at 8.1 eV and 3.0 at 8.9 eV.", "Spin–orbit coupling, which is left out, narrows the least direct gap by 0.35 eV, and may move the onsets by as much."]}, "run_times": {"this_property": ["HSE06 single point with band energies (9 atoms, 4×4×4 k-mesh, bands at 4 k-points): 27 s on 16 vCPUs (Intel Xeon).", "r²SCAN single point with independent-particle optics (9 atoms, 5×5×5 k-mesh, 75 bands, k·p interpolation between the k-points): 43 s on 4 vCPUs (Intel Xeon).", "r²SCAN single point with independent-particle optics (9 atoms, 5×5×5 k-mesh, 1 k-point for the optics, 21 empty bands): 19 s on 4 vCPUs (Intel Xeon).", "Together these used 11 vCPU-minutes."]}}